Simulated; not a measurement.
{"material": "amorphous Si₆₇B₁₉Al₁₄ oxide", "nominal_atomic_percent": {"Al": 4.94, "B": 6.7, "O": 64.73, "Si": 23.63}, "how_its_cells_were_made": "The learned potential PET-MAD-S 1.6 cooled 6 melts of about 102 atoms (starting temperature 4100 to 4500 K) at 110 to 120 K/ps, with its pressure corrected to DFT's, to 45% of their starting temperature, and then to 300 K in a few ps. VASP, in r²SCAN+rVV10 without spin, then relaxed each glass's atoms and volume at 0 K. Springs kept the hot anions from pairing. So fast a quench leaves more disorder than a real glass has, and the composition may really crystallise or unmix.", "caution": "Some of these results are doubtful; see the notes after them.", "cell": "Number 6 of 6. One cell's values scatter about the glass's.", "atoms_in_the_cell": {"Al": 5, "B": 7, "O": 66, "Si": 24}, "structure": {"method": "A learned potential's quench, last relaxed in r²SCAN+rVV10 by our DFT code.", "cubic_cell_side_angstrom": 11.195, "positions_angstrom": {"Al": [[9.93, 3.04, 4.17], [5.72, 0.68, 5.77], [5.31, 6.33, 6.94], [7.63, 1.77, 4.31], [9.02, 0.24, 5.89]], "B": [[10.44, 6.62, 1.33], [0.55, 7.49, 8.37], [1.1, 4.77, 0.81], [7.57, 4.7, 4.32], [9.31, 8.11, 2.95], [2.99, 7.51, 7.73], [9.39, 1.61, 8.58]], "O": [[7.11, 8.72, 10.39], [6.85, 7.14, 6.65], [4.48, 0.51, 4.59], [2.2, 2.41, 9.25], [8.6, 2.38, 9.34], [9.44, 7.68, 6.04], [8.13, 8.62, 3.27], [6.81, 3.8, 10.71], [10.56, 1.21, 0.71], [7.34, 0.13, 5.34], [3.09, 4.0, 3.37], [4.28, 6.29, 5.5], [1.75, 6.93, 8.09], [6.89, 11.14, 9.14], [8.23, 3.57, 3.89], [7.04, 11.03, 0.53], [10.55, 3.87, 5.5], [6.21, 4.62, 4.46], [3.14, 8.38, 4.33], [2.98, 2.01, 0.47], [5.06, 0.48, 7.31], [9.35, 1.5, 4.7], [4.99, 1.03, 1.65], [4.15, 6.95, 8.09], [9.12, 10.63, 10.32], [9.14, 4.9, 9.74], [0.33, 8.86, 8.41], [2.62, 0.43, 2.69], [4.93, 4.59, 1.35], [10.76, 3.06, 2.67], [0.18, 5.92, 0.9], [2.96, 8.69, 6.97], [9.1, 3.35, 0.6], [0.53, 3.63, 0.38], [10.65, 6.77, 8.76], [5.89, 6.18, 10.59], [2.41, 8.91, 9.9], [9.19, 1.0, 7.46], [4.21, 3.96, 10.18], [0.47, 10.41, 10.6], [10.42, 8.25, 3.66], [9.47, 7.34, 1.72], [4.17, 3.26, 5.64], [1.82, 4.25, 5.88], [5.71, 7.82, 3.96], [8.26, 5.82, 4.69], [0.74, 2.13, 7.08], [4.6, 10.08, 9.36], [2.13, 10.58, 5.17], [10.76, 1.31, 9.28], [3.81, 6.44, 2.82], [6.0, 9.99, 2.6], [0.81, 8.32, 5.62], [2.34, 5.04, 1.13], [10.09, 10.15, 5.6], [11.13, 4.35, 7.98], [8.85, 5.49, 7.23], [2.18, 1.94, 4.7], [3.31, 10.59, 0.43], [7.3, 1.2, 2.74], [5.85, 4.64, 7.1], [1.66, 11.16, 8.44], [4.69, 1.46, 9.72], [6.48, 2.36, 5.6], [6.61, 7.58, 1.49], [4.59, 8.32, 0.08]], "Si": [[6.56, 8.51, 2.82], [5.45, 4.66, 10.99], [8.26, 6.58, 6.17], [9.94, 5.37, 8.39], [0.47, 3.69, 6.59], [6.36, 0.24, 1.94], [1.14, 1.48, 8.47], [10.52, 2.79, 1.13], [6.08, 7.69, 11.17], [5.31, 0.24, 8.84], [10.47, 8.66, 5.28], [10.46, 0.25, 10.64], [1.25, 9.83, 9.29], [2.79, 3.42, 4.87], [5.66, 3.79, 5.77], [4.23, 7.19, 4.2], [2.27, 9.01, 5.54], [2.91, 0.53, 4.31], [3.45, 0.72, 1.35], [3.54, 2.48, 10.2], [3.59, 4.98, 2.2], [7.51, 10.32, 10.38], [3.76, 9.48, 10.57], [8.37, 3.63, 10.38]]}}, "density": {"method": "The volume that VASP's r²SCAN+rVV10 gave after the learned potential's quench.", "known_error": "It was 4% from the measured density (root mean square) in 45 oxide glasses and dense films.", "g_per_cm3": 2.3}, "thermal_conductivity": {"method": "Calculated by the harmonic theory of Allen and Feldman, in r²SCAN+rVV10 without spin, by our plane-wave PAW DFT code. That relaxed the cell's atoms again at its volume, to 0.003 eV/Å, and found its force constants by perturbation theory, at 500 eV and Γ. They were interpolated to 4×4×4 wavevectors, with the long-ranged forces of the Born charges. A mode's diffusivity sums its couplings to the others by the heat flux, and we gave that sum's delta function a Gaussian's standard deviation of 1.5 meV, which is four spacings of the lower half of the modes. The modes have Bose–Einstein statistics, and the structure is frozen at every temperature. Anharmonicity, the long free paths of sound waves, any electrons' heat and a film's interfaces are left out.", "known_error": "It usually reads low, and it failed its check on films. For about 55 bulk oxide glasses at room temperature, it gave a median 0.8 of the measured value, and 0.65 to 1.1 for eight in ten. About a quarter of those were measured as diffusivities, which we multiplied by our own heat capacities. For 19 oxide and nitride films the median was 0.8 too, but that range was 0.5 to 1.6, and it predicted the changes between one laboratory's films no better than assuming none. In–Zn and In–Ga–Zn oxides read 0.45 to 0.75, and no oxide of Hf or Zr could be checked. Other temperatures are nearly unchecked, and the cold values can be much lower still, as Si₃N₄'s was at 100 K.", "at_300_k_w_per_m_k": 0.865, "along_x_y_and_z_at_300_k_w_per_m_k": [1.04, 0.816, 0.743], "by_temperature_w_per_m_k": {"100 K": 0.424, "150 K": 0.591, "200 K": 0.71, "250 K": 0.799, "300 K": 0.865, "400 K": 0.958, "500 K": 1.02, "600 K": 1.06}}, "dielectric_response": {"method": "Perturbation theory in r²SCAN+rVV10 by our DFT code, on a shifted 2×2×2 mesh, with the ions' part from the harmonic modes at Γ. One soft mode can dominate that part in a cell.", "known_error": "These weren't themselves checked against measurements. In 356 oxide cells both constants were a median 2% above those of a method in VASP, whose static constant erred by about 25% against measured oxides. That one was 1.6 to 1.8 times too high for five of nine films with much La or Zr, and only 0.4 to 0.6 of the four highest measured constants, those of Nb₂O₅, SrTa₂O₆, LaLuO₃ and a bismuth borate.", "electronic_dielectric_constant": 2.24, "static_dielectric_constant": 4.13, "mean_born_charges_e": {"Al": 2.63, "B": 2.23, "O": -1.61, "Si": 3.24}}, "notes_on_the_results": {"caution": ["In this cell, as last relaxed in r²SCAN+rVV10 by our DFT code, boron has only two neighbours within 2 Å at 1 of 7 sites. The learned potential's fast quench often leaves such atoms, which a real glass needn't have. In r²SCAN+rVV10, cells with them typically have a harmonic mode at 1,800 to 2,100 cm⁻¹, which cells without them lack."]}, "run_times": ["r²SCAN+rVV10 relaxation, perturbation theory with a field and Allen–Feldman sums in our DFT code (102 atoms): 436 s on 16 vCPUs (AMD EPYC)."]}